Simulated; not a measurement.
{"formula": "TlMnGe2Cl8", "space_group": "P-1", "property": "effective masses", "method": {"name": "r²SCAN+U+rVV10 without spin–orbit coupling or phonons, as the bare bands' conductivity masses, averaged over each edge's carriers at 300 K", "program": "The DFT code and BoltzTraP2 26.3.1"}, "notes": ["A carrier's mass is the harmonic mean over directions.", "The distance to the next band is the least at one k-point, among the states within 0.1 eV of the edge.", "The moments are held in their order, which a real crystal may have lost at 300 K. Another order, even of nearly the same energy, can halve or double a heavy mass.", "Values are capped at 50 mₑ. A heavier mass is only rough, and the interpolation's noise can make it far too light.", "These masses can depend strongly on the U, and with the same U two codes differed by a quarter in one of our tests. Real carriers in such a crystal may hop as small polarons, which are left out.", "The remaining notes are on the crystal's structure and ground state.", "In our tests on five chlorides and bromides, the gap in r²SCAN with a U was up to 1.5 eV too narrow.", "r²SCAN+U+rVV10 can choose the wrong magnetic order, or give one to a crystal that really has none."], "caution": "Some of these results are doubtful; see the notes after them.", "values": {"electron_mass_mₑ": 39, "electron_masses_by_direction_mₑ": {"at 9° from a": 23, "at 5° from [111]": 34, "at 15° from [01−1]": "over 50"}, "electron_mass_within_layers_mₑ": 33, "electron_density_of_states_mass_mₑ": 14, "effective_density_of_conduction_states_at_300_K_per_cm3": 1.3e+21, "distance_to_the_next_conduction_band_of_its_spin_eV": 2.17, "hole_mass_mₑ": 2.2, "hole_masses_by_direction_mₑ": {"at 16° from [111]": 1.5, "at 7° from [1−10]": 2.8, "at 19° from [11−1]": 2.9}, "hole_mass_within_layers_mₑ": 2.1, "hole_density_of_states_mass_mₑ": 2.7, "effective_density_of_valence_states_at_300_K_per_cm3": 1.1e+20, "distance_to_the_next_valence_band_of_its_spin_eV": 0.01}, "structure": {"cell": {"a": 5.763, "b": 7.405, "c": 8.263, "alpha": 96.2, "beta": 95.24, "gamma": 110.59}, "sites": [["Tl", "1a", 0, 0, 0], ["Mn", "1b", 0, 0, 0.5], ["Ge", "2i", 0.2847, 0.6525, 0.6665], ["Cl", "2i", 0.0377, 0.7702, 0.3102], ["Cl", "2i", 0.2781, 0.2907, 0.3464], ["Cl", "2i", 0.3438, 0.0098, 0.6735], ["Cl", "2i", 0.3355, 0.6976, 0.9441]], "relaxed_in": "r²SCAN+U+rVV10 (U = 1.7 eV on Mn)", "starting_structure": "a calculated one from the Alexandria database"}, "ground_state": {"method": "r²SCAN+U+rVV10", "program": "dft", "energy_above_hull_meV_per_atom": 132, "magnetic_order": "antiferromagnetic", "kind_of_order_is_decided_in_this_method": false}, "notes_on_the_results": {"notes": ["Electrons: 22.6 mₑ at 9° from a, 34.4 at 5° from [111] and 350 at 15° from [01−1], with a harmonic mean of 39.4. Within the layers the mass runs from 22.7 mₑ at 3° from a to 59 at 8° from c, with a harmonic mean of 32.7, or 31.2 with the heavier counted as 50. Their density-of-states mass, with all bands and valleys, is 14.2 mₑ. At the edge's own wavevector, the next band of its spin lies 2.19 eV higher. Among the states within 0.1 eV of the edge, that vertical distance falls to about 2.17 eV.", "The gap of these bands, 0.75 eV, is well under HSE06's, 1.57, but HSE06 can overstate the gaps of such compounds, so either may be the nearer.", "The magnetic cell is twice as large as the crystal's primitive cell. That folds the bands, so the next band can be the same one, brought from another wavevector.", "The remaining notes are on the crystal's structure and ground state.", "The magnetic order is undecided, since the lowest states are too close to rank with confidence.", "The gap depends on the order: in r²SCAN+U+rVV10 and on the same k-points, another state, with a net moment of 4.0 μB per formula unit, has a gap that is 0.05 eV narrower."], "on_the_method": {"known_error": "We have no test on magnets or on bands as narrow as its electrons', whose masses depend strongly on the functional and the U, and whose real carriers often hop as small polarons."}}, "run_times": {"this_property": ["r²SCAN+U+rVV10 single point with band energies, 6 runs (24 atoms, 81 k-points, spin-polarised): from 30 s (bands at 2 k-points) to 4.0 min (bands at 320 k-points) on 16 vCPUs (Intel Xeon), summing to 14 min.", "BoltzTraP2, band interpolation and Boltzmann transport (24 atoms, 10 bands, 564 irreducible k-points): 4 s on 4 vCPUs (AMD EPYC).", "Together these used 3.7 vCPU-hours."]}}